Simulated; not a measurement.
{"formula": "MnRhAl2", "space_group": "P4/mmm", "property": "altermagnetism and spin splitting", "method": {"name": "r²SCAN", "program": "dft", "known_error": "Its classing of a given order agreed with a second analysis for all 137 antiferromagnets in our tests, so it is as sure as the calculated order and structure."}, "notes": ["The remaining notes are on the crystal's structure and ground state.", "r²SCAN can give a metal moments that are too large, or that the real one lacks, and can choose the wrong order."], "structure": {"cell": {"a": 4.045, "c": 3.309}, "sites": [["Mn", "1a", 0, 0, 0], ["Rh", "1c", 0.5, 0.5, 0], ["Al", "2e", 0, 0.5, 0.5]], "relaxed_in": "r²SCAN", "starting_structure": "a calculated one from the Alexandria database"}, "values": {"is_altermagnet": false, "largest_spin_moment_within_a_sphere_μB": 3.15}, "ground_state": {"method": "r²SCAN", "program": "dft", "energy_above_hull_meV_per_atom": 68, "magnetic_order": "antiferromagnetic"}, "notes_on_the_results": {"notes": ["In the calculated order, spins are parallel out to 3.31 Å, and opposed in half of the Mn–Mn pairs at 4.05 Å and in half at 5.23 Å. The real crystal's pattern can be another.", "It isn't an altermagnet, since a translation takes one spin's atoms to the other's, which makes the two spins' bands the same at every k-point. None of the orders that were searched is one."]}}